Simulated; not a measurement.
{"formula": "La2Rh3PdGe4", "space_group": "P-4m2", "property": "electric field gradients and quadrupole couplings", "method": {"name": "r²SCAN", "program": "our DFT code", "known_error": "In our tests on 74 crystals, 83 quadrupole couplings of various elements lay typically 10% from the measured ones, and within 25% four times in five, though small ones can be far off."}, "notes": ["The gradients are for atoms at rest. Vzz is the tensor's principal value of largest size. A coupling is the size of eQVzz/h, for the isotope's tabulated quadrupole moment Q (Stone, IAEA, INDC(NDS)-0833, 2021). A site's number counts its element's sites in the structure's order.", "The gradient at Pd is what is left of large parts that cancel. In our repeats of gradients over 0.3 × 10²¹ V/m² that passed our other checks, our DFT code's and VASP's sizes differed by over a quarter at 3 of 36 sites of Pd and 12 of 55 of Pt."], "caution": "Some of these results are doubtful; see the notes after them.", "structure": {"cell": {"a": 4.337, "c": 10.018}, "sites": [["La", "2g", 0, 0.5, 0.2573], ["Rh", "1a", 0, 0, 0], ["Rh", "2g", 0, 0.5, 0.6241], ["Pd", "1b", 0.5, 0.5, 0], ["Ge", "1c", 0.5, 0.5, 0.5], ["Ge", "1d", 0, 0, 0.5], ["Ge", "2g", 0, 0.5, 0.8697]], "relaxed_in": "r²SCAN", "starting_structure": "a calculated one from the Alexandria database"}, "values": {"sites": {"La": {"Vzz_1e21_V_per_m2": 3.97, "asymmetry": 0.37, "Vzz_axis": "along c", "isotope": "139La", "quadrupole_coupling_size_MHz": 19.8, "highest_NQR_line_MHz": 4.18}, "Rh1": {"Vzz_1e21_V_per_m2": -0.5, "asymmetry": 0.0}, "Rh2": {"Vzz_1e21_V_per_m2": -1.83, "asymmetry": 0.47}, "Pd": {"Vzz_1e21_V_per_m2": 5.57, "asymmetry": 0.0, "isotope": "105Pd", "quadrupole_coupling_size_MHz": 88.9, "highest_NQR_line_MHz": 26.7}, "Ge1": {"Vzz_1e21_V_per_m2": -7.44, "asymmetry": 0.0, "isotope": "73Ge", "quadrupole_coupling_size_MHz": 35.3, "highest_NQR_line_MHz": 5.88}, "Ge2": {"Vzz_1e21_V_per_m2": -7.69, "asymmetry": 0.0, "isotope": "73Ge", "quadrupole_coupling_size_MHz": 36.4, "highest_NQR_line_MHz": 6.07}, "Ge3": {"Vzz_1e21_V_per_m2": -3.49, "asymmetry": 0.93, "isotope": "73Ge", "quadrupole_coupling_size_MHz": 16.5, "highest_NQR_line_MHz": 2.55}}}, "ground_state": {"method": "r²SCAN", "program": "our DFT code", "energy_above_hull_meV_per_atom": 35, "magnetic_order": "none"}, "notes_on_the_results": {"notes": ["At Rh1, Rh2, Pd, Ge1, Ge2 and Ge3, a coarser mesh of k-points may change the gradient by up to a quarter, or by 0.04 × 10²¹ V/m² where it is small.", "Where the asymmetry is near 1, Vzz's sign and axis say little."]}, "run_times": {"this_property": ["Our DFT code, r²SCAN single point with electric field gradients (10 atoms, 2,048 k-points): 35 s on 16 vCPUs (AMD EPYC).", "Our DFT code, r²SCAN single point with electric field gradients (10 atoms, 968 k-points): 57 s on 4 vCPUs (AMD EPYC).", "Together these used 13 vCPU-minutes."]}}